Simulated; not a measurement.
{"material": "amorphous Fe₇₂B₁₅W₁₃", "nominal_atomic_percent": {"B": 15.0, "Fe": 72.0, "W": 13.0}, "how_its_cells_were_made": "The learned potential PET-OMat-S 1.0 cooled 4 melts of about 100 atoms (starting temperature 3200 to 4200 K) at 89 to 120 K/ps, with its pressure corrected to DFT's, to 45% of their starting temperature, and then to 300 K in a few ps. VASP, in r²SCAN at one k-point, with collinear spin from a ferromagnetic start, then relaxed each glass's atoms and volume at 0 K. So fast a quench leaves more disorder than a real glass has, and the composition may really crystallise or unmix.", "cell": "Number 1 of 4. One cell's values scatter about the glass's.", "atoms_in_the_cell": {"B": 14, "Fe": 70, "W": 13}, "structure": {"method": "A learned potential's quench, relaxed in r²SCAN by VASP.", "cubic_cell_side_angstrom": 10.394, "positions_angstrom": {"B": [[8.82, 2.73, 3.49], [2.38, 3.96, 5.1], [1.93, 6.64, 6.96], [8.78, 2.38, 1.82], [4.72, 8.27, 10.19], [4.98, 6.12, 5.73], [1.57, 2.67, 5.95], [8.6, 7.59, 1.27], [1.73, 10.15, 0.76], [8.01, 5.78, 3.83], [9.66, 8.79, 7.79], [5.6, 2.21, 7.08], [7.87, 3.58, 9.41], [8.99, 6.73, 2.7]], "Fe": [[9.77, 8.69, 3.37], [9.62, 0.77, 3.17], [3.72, 7.95, 6.54], [1.61, 3.39, 8.12], [3.48, 8.9, 1.49], [8.56, 5.51, 0.0], [3.94, 0.54, 4.14], [10.24, 6.25, 4.3], [5.07, 2.23, 2.63], [3.35, 4.27, 9.69], [8.33, 1.98, 5.23], [3.87, 6.35, 2.62], [2.65, 6.1, 0.73], [7.09, 3.68, 1.01], [7.56, 5.52, 8.13], [7.5, 7.92, 3.56], [5.66, 10.15, 0.49], [1.37, 5.92, 8.84], [7.0, 0.32, 6.77], [1.72, 8.11, 10.26], [6.94, 3.89, 3.6], [1.42, 8.55, 7.63], [0.57, 0.8, 5.18], [3.82, 2.29, 8.36], [0.2, 6.57, 1.27], [8.96, 8.6, 5.63], [7.78, 10.19, 4.41], [7.49, 1.56, 0.13], [7.36, 6.54, 5.73], [0.95, 4.88, 6.2], [3.79, 8.42, 4.0], [5.81, 6.2, 3.9], [5.54, 7.79, 1.78], [9.82, 0.86, 0.77], [7.84, 9.62, 1.67], [1.17, 8.11, 5.2], [1.69, 7.51, 2.79], [9.45, 0.24, 6.94], [0.98, 4.44, 0.36], [9.46, 1.76, 8.78], [10.09, 2.63, 6.67], [10.26, 9.0, 1.11], [3.01, 3.48, 1.7], [7.24, 1.4, 2.68], [4.48, 0.32, 6.91], [7.12, 5.99, 1.85], [4.68, 2.21, 0.22], [7.69, 8.17, 7.61], [6.11, 4.23, 6.24], [5.65, 6.69, 7.59], [1.73, 1.08, 7.46], [8.67, 4.52, 5.56], [0.75, 2.49, 2.08], [5.9, 1.75, 5.01], [8.15, 10.02, 9.23], [5.51, 9.05, 8.33], [3.26, 0.94, 1.66], [5.91, 1.03, 8.8], [3.37, 7.23, 8.83], [5.69, 9.9, 3.01], [7.67, 2.78, 7.44], [5.85, 3.67, 8.9], [1.6, 4.87, 3.01], [9.5, 3.19, 0.21], [9.65, 7.5, 9.45], [3.61, 2.39, 6.01], [0.22, 3.35, 4.42], [5.07, 4.59, 1.65], [2.55, 9.91, 5.81], [2.29, 2.21, 3.88]], "W": [[0.47, 10.09, 9.24], [4.37, 4.16, 4.22], [5.93, 8.73, 5.55], [3.6, 5.03, 7.19], [3.38, 10.13, 9.39], [9.35, 4.54, 2.42], [1.81, 1.93, 10.15], [7.05, 7.83, 10.05], [5.28, 5.98, 10.0], [1.61, 10.02, 3.06], [9.75, 4.45, 8.37], [9.86, 6.69, 6.98], [2.76, 6.21, 4.87]]}}, "density": {"method": "The volume that VASP's r²SCAN gave after the learned potential's quench.", "known_error": "Against 31 measured amorphous metals it was 3% high on average, and its root-mean-square error in a change was 9%.", "g_per_cm3": 9.54}}